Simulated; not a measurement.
{"material": "amorphous SiO₂/largely crystalline HfO₂ with an oxide layer of 75% Al and 25% La", "family": "dipole layers between amorphous silica and largely crystalline hafnia", "design": {"dopant": "Al", "codopant": "La", "share": 25}, "added_cations_1e14_per_cm2": {"Al": 5.44, "La": 1.81}, "method": "Learned potentials made this structure. NEP89 quenched the two films, and PET-MAD relaxed them, and then, with every mass set to 25 u, melted the middle of the stack at 5000 K, held it at 3200 K for 4.5 ps, cooled it to 1400 K in 9 ps and then to 100 K, and relaxed it. r²SCAN at 500 eV (PAW, Γ point, dipole correction) then relaxed it for up to 12 steps, towards 0.12 eV/Å. Atoms tagged 0 stayed where the potentials put them, and those tagged 2 moved as one body. The undoped stacks' and crystalline oxides' values were calculated beforehand in the DFT code, with the same PAW files. A threshold shift is the vacuum step of a blank, which is the same stack with a layer of HfO₂, less this stack's.", "check_against_measurements": "This method missed its check: for six elements, differences between mean shifts were 0.32 V off, where 0.25 was allowed and predicting no change gives 0.44. That supports a large change's direction, and not its size. The other quantities are unchecked. Measured with Al alone, in other stacks: +40 mV for each 10¹⁴/cm² (Suarez-Segovia et al., IEEE Electron Device Letters), and +0.12 V for 0.56 nm of its oxide (Zheng et al., IEEE Transactions on Electron Devices, 2022).", "limits": "There is no silicon channel, gate metal or fixed charge, and the layer was put at the interface by hand. The potentials have no explicit long-range electrostatics. PET-MAD's energies favour large dipoles more than r²SCAN's do, so it probably exaggerates differences between layers. The slab's free faces can set its gap. The melt's height is fixed by an assumed volume for each oxide, which the added thickness mostly repeats.", "note": "This is one small glass. Its step scatters from glass to glass by 0.6 to 1.2 V, depending on the layer, so only the mean of many is a prediction. A state's shares are as the DFT code divides it among the atoms, and another division would give other shares.", "zero_of_the_shifts": "The blank only adds HfO₂ to HfO₂, which should shift nothing, yet its vacuum step lies 0.26 ± 0.05 V from that of the stack with no layer, for an unknown cause. So the zero of these shifts is unsure by about that much, and those from the blank were mostly more negative than the measured ones. This layer's mean shift is negative from the blank and positive from the stack with no layer, so the calculation doesn't show which way it moves a threshold.", "threshold_shift_of_all_cells_V": {"mean": -0.22, "standard_error": 0.081, "cells": 126, "mean_from_the_stack_with_no_layer": 0.052}, "r2SCAN": {"vacuum_step_hafnia_less_silica_eV": -2.118, "slab_gap_eV": 4.197, "highest_filled_state_shares": {"O": 0.95, "Si": 0.03, "Hf": 0.0, "Al": 0.01, "La": 0.01}, "lowest_empty_state_shares": {"O": 0.4, "Si": 0.0, "Hf": 0.6, "Al": 0.0, "La": 0.0}, "threshold_shift_V": 1.351, "largest_force_left_eV_per_angstrom": 0.386, "dopants": {"Al": {"effective_coordination_number": 4.53, "oxygen_bond_angstrom": 1.858, "share_of_its_oxygens_on_Si": 0.36, "share_of_its_oxygens_on_Hf": 0.72}, "La": {"effective_coordination_number": 7.65, "oxygen_bond_angstrom": 2.56, "share_of_its_oxygens_on_Si": 0.38, "share_of_its_oxygens_on_Hf": 0.69}}, "Si_O_Si_bridges": 43, "oxygens_on_one_Si": 10, "O_O_bonds": 0}, "structure_from_the_learned_potentials": {"cell_angstrom": [10.5, 10.5, 29.0], "elements": "O Si Si O O Si Si O O Si O O O O O O Si Si O O O O O Si O O O O O Si O O Si Si Si O O O O O Si O Si O O Si O Si O O O O O O Si Si Si O Si O Si O O O O O Si Si Si O O O O O Hf O O O O O Hf O Hf O Hf O O O O Hf O O O O O Hf O Hf Hf O Hf O O Hf Hf O O O O Hf O O Hf O O Hf Hf O Hf Hf O Hf Hf O O O Hf O O O O Hf O Hf O O Hf Hf O O O O O O Al La O O Al O La Al Al O O O Al O O O O O Al O", "tags": "10001001011011011111001100001111101001110010110010011001110010110010011122221221212122121122222112222121121211221221121211111121211221122211111111111111111111111111", "positions_angstrom": [[1.006, 3.094, 10.929], [0.858, 0.258, 6.702], [0.683, 7.931, 6.354], [0.767, 7.976, 7.984], [3.419, 1.066, 16.407], [5.648, 7.048, 6.608], [1.409, 3.101, 6.767], [4.944, 7.603, 13.063], [6.904, 7.275, 5.556], [3.726, 1.103, 11.702], [0.124, 9.474, 12.163], [8.52, 2.298, 8.229], [5.178, 0.305, 11.591], [6.09, 4.138, 15.572], [2.857, 6.079, 8.074], [2.258, 3.23, 17.253], [1.766, 6.382, 12.07], [2.524, 2.376, 15.891], [8.761, 7.878, 11.177], [1.925, 8.989, 10.282], [10.346, 3.455, 6.509], [1.143, 9.414, 5.82], [3.817, 2.407, 12.603], [9.314, 9.368, 11.162], [4.306, 6.373, 5.952], [8.108, 4.556, 7.008], [7.948, 8.412, 7.641], [8.141, 2.042, 5.756], [8.009, 10.298, 11.52], [7.823, 2.715, 9.649], [8.278, 5.599, 12.172], [1.608, 6.153, 10.446], [5.074, 6.424, 11.939], [8.178, 8.204, 6.02], [6.575, 0.151, 10.774], [1.36, 10.481, 8.225], [1.685, 6.778, 5.826], [3.083, 1.555, 10.249], [6.373, 9.496, 9.638], [2.458, 5.19, 12.856], [8.206, 0.493, 6.31], [6.148, 6.028, 7.757], [10.183, 2.957, 11.871], [6.993, 0.261, 7.405], [0.228, 6.603, 12.463], [1.75, 9.251, 11.883], [1.627, 2.932, 8.354], [8.802, 3.104, 6.833], [9.938, 9.607, 9.687], [5.395, 8.51, 7.338], [6.852, 3.969, 9.259], [8.91, 3.003, 10.829], [4.035, 6.49, 10.658], [9.749, 0.4, 6.824], [2.838, 5.842, 6.48], [2.222, 2.887, 9.866], [7.935, 6.548, 10.89], [6.381, 6.784, 11.053], [6.639, 9.308, 8.073], [1.596, 1.596, 6.134], [9.608, 5.684, 13.085], [2.412, 4.269, 6.194], [3.428, 8.987, 15.774], [6.8, 1.582, 10.099], [9.667, 7.594, 5.83], [8.064, 9.692, 5.315], [2.982, 5.737, 9.681], [0.899, 9.18, 9.075], [7.376, 5.182, 8.325], [8.296, 6.033, 9.382], [10.11, 4.137, 13.038], [3.24, 4.15, 9.889], [4.52, 6.452, 21.874], [4.19, 8.201, 23.685], [3.041, 9.952, 23.259], [6.999, 4.702, 23.638], [10.386, 2.877, 18.268], [9.443, 8.205, 23.682], [7.041, 9.955, 21.679], [1.177, 10.094, 17.64], [0.378, 1.202, 22.152], [9.048, 0.862, 16.723], [5.634, 4.701, 22.16], [8.16, 4.462, 19.51], [3.044, 2.952, 23.256], [1.746, 4.707, 23.635], [5.74, 4.722, 20.065], [7.047, 6.446, 21.677], [1.283, 1.441, 15.348], [7.304, 10.022, 19.651], [4.517, 2.952, 21.866], [4.516, 9.955, 21.874], [9.768, 6.456, 21.869], [1.745, 1.202, 23.625], [9.442, 4.707, 23.685], [2.008, 10.112, 19.426], [0.86, 8.27, 19.811], [8.297, 6.452, 23.262], [5.632, 1.204, 22.163], [9.44, 1.198, 23.68], [8.296, 2.953, 23.267], [2.677, 10.491, 12.348], [1.792, 2.956, 21.672], [1.711, 2.971, 19.3], [7.376, 2.765, 16.098], [7.048, 2.953, 21.68], [3.097, 1.452, 19.201], [9.768, 2.956, 21.876], [0.553, 1.073, 19.9], [7.537, 9.912, 16.205], [9.762, 9.952, 21.864], [7.001, 8.202, 23.63], [9.916, 0.903, 14.524], [1.792, 9.949, 21.672], [1.796, 6.452, 21.672], [6.83, 2.971, 19.627], [6.971, 6.338, 19.573], [4.186, 1.207, 23.684], [4.688, 8.124, 17.394], [3.044, 6.451, 23.26], [8.659, 9.705, 14.496], [4.786, 0.911, 17.963], [1.86, 6.33, 19.476], [6.108, 6.587, 17.766], [2.92, 4.591, 19.306], [0.507, 6.451, 17.941], [0.383, 4.706, 22.158], [8.787, 6.833, 18.98], [1.749, 8.204, 23.629], [0.504, 4.742, 20.011], [3.389, 6.973, 18.351], [8.295, 9.951, 23.261], [6.998, 1.206, 23.64], [9.679, 4.838, 18.299], [6.241, 8.215, 20.067], [4.188, 4.698, 23.679], [0.382, 8.206, 22.154], [5.63, 8.203, 22.16], [2.301, 7.879, 12.549], [5.8, 1.058, 19.972], [8.475, 4.434, 16.74], [8.193, 1.473, 19.262], [6.253, 9.72, 17.94], [9.282, 6.61, 14.446], [9.906, 8.066, 18.324], [4.194, 4.758, 17.204], [5.09, 5.024, 12.753], [3.272, 3.489, 14.984], [9.754, 1.072, 18.432], [0.661, 9.449, 15.01], [7.041, 6.159, 15.515], [3.711, 4.014, 13.269], [4.488, 8.03, 14.66], [3.8, 9.633, 18.532], [10.283, 1.592, 12.718], [6.078, 8.561, 15.561], [9.783, 8.339, 15.01], [6.287, 1.01, 16.228], [5.695, 2.825, 17.968], [9.064, 8.259, 16.648], [9.125, 9.654, 18.892], [8.427, 2.223, 14.582], [2.001, 10.132, 16.021], [4.479, 6.63, 15.777]]}, "structure_after_r2SCAN": {"cell_angstrom": [10.5, 10.5, 29.0], "elements": "O Si Si O O Si Si O O Si O O O O O O Si Si O O O O O Si O O O O O Si O O Si Si Si O O O O O Si O Si O O Si O Si O O O O O O Si Si Si O Si O Si O O O O O Si Si Si O O O O O Hf O O O O O Hf O Hf O Hf O O O O Hf O O O O O Hf O Hf Hf O Hf O O Hf Hf O O O O Hf O O Hf O O Hf Hf O Hf Hf O Hf Hf O O O Hf O O O O Hf O Hf O O Hf Hf O O O O O O Al La O O Al O La Al Al O O O Al O O O O O Al O", "tags": "10001001011011011111001100001111101001110010110010011001110010110010011122221221212122121122222112222121121211221221121211111121211221122211111111111111111111111111", "positions_angstrom": [[1.019, 2.966, 10.954], [0.858, 0.258, 6.702], [0.683, 7.931, 6.354], [0.767, 7.976, 7.984], [2.806, 0.775, 15.992], [5.648, 7.048, 6.608], [1.409, 3.101, 6.767], [4.892, 7.442, 12.855], [6.904, 7.275, 5.556], [3.777, 1.035, 11.661], [0.147, 9.414, 12.139], [8.52, 2.298, 8.229], [5.188, 0.182, 11.561], [5.271, 3.775, 14.81], [2.857, 6.079, 8.074], [1.61, 2.911, 16.852], [1.819, 6.246, 12.154], [1.919, 2.093, 15.486], [8.928, 7.787, 11.173], [1.919, 8.911, 10.29], [10.346, 3.455, 6.509], [1.143, 9.414, 5.82], [4.011, 2.331, 12.522], [9.343, 9.321, 11.123], [4.306, 6.373, 5.952], [8.108, 4.556, 7.008], [7.948, 8.412, 7.641], [8.141, 2.042, 5.756], [8.025, 10.212, 11.492], [7.8, 2.696, 9.626], [8.445, 5.386, 11.834], [1.658, 6.132, 10.53], [5.152, 6.347, 11.693], [8.178, 8.204, 6.02], [6.595, 0.105, 10.764], [1.36, 10.481, 8.225], [1.685, 6.778, 5.826], [3.095, 1.486, 10.226], [6.401, 9.456, 9.636], [2.728, 5.149, 12.806], [8.206, 0.493, 6.31], [6.148, 6.028, 7.757], [10.133, 2.798, 11.798], [6.993, 0.261, 7.405], [0.331, 6.369, 12.732], [1.759, 9.208, 11.878], [1.627, 2.932, 8.354], [8.802, 3.104, 6.833], [9.941, 9.619, 9.664], [5.395, 8.51, 7.338], [6.852, 3.969, 9.259], [8.923, 2.994, 10.735], [4.158, 6.439, 10.419], [9.749, 0.4, 6.824], [2.838, 5.842, 6.48], [2.219, 2.821, 9.863], [8.055, 6.52, 10.753], [6.515, 6.808, 10.957], [6.639, 9.308, 8.073], [1.596, 1.596, 6.134], [9.553, 5.443, 13.004], [2.412, 4.269, 6.194], [2.831, 8.736, 15.404], [6.802, 1.548, 10.11], [9.667, 7.594, 5.83], [8.064, 9.692, 5.315], [2.972, 5.684, 9.65], [0.899, 9.18, 9.075], [7.376, 5.182, 8.325], [8.389, 6.055, 9.242], [10.05, 3.9, 13.041], [3.206, 4.105, 9.902], [3.837, 6.072, 21.345], [3.507, 7.822, 23.156], [2.358, 9.572, 22.73], [6.316, 4.322, 23.109], [9.725, 2.5, 17.744], [8.76, 7.825, 23.153], [6.358, 9.575, 21.15], [0.483, 10.016, 17.261], [-0.306, 0.822, 21.623], [8.463, 0.471, 16.209], [4.951, 4.321, 21.631], [7.515, 4.08, 18.971], [2.361, 2.572, 22.727], [1.063, 4.327, 23.106], [5.082, 4.331, 19.524], [6.364, 6.066, 21.148], [0.688, 1.143, 14.968], [6.68, 9.67, 19.147], [3.834, 2.572, 21.336], [3.833, 9.575, 21.345], [9.085, 6.076, 21.34], [1.062, 0.822, 23.096], [8.759, 4.327, 23.156], [1.406, 9.819, 18.982], [0.178, 7.895, 19.284], [7.614, 6.072, 22.733], [4.949, 0.824, 21.634], [8.757, 0.818, 23.151], [7.612, 2.573, 22.738], [2.706, 10.431, 12.334], [1.109, 2.576, 21.143], [1.032, 2.621, 18.83], [6.602, 2.443, 15.451], [6.364, 2.573, 21.151], [2.466, 1.112, 18.778], [9.085, 2.576, 21.347], [-0.103, 0.752, 19.462], [6.911, 9.564, 15.707], [9.079, 9.572, 21.335], [6.318, 7.822, 23.101], [9.338, 0.537, 14.17], [1.109, 9.569, 21.142], [1.113, 6.072, 21.143], [6.222, 2.592, 19.082], [6.299, 5.957, 19.037], [3.503, 0.827, 23.155], [4.074, 7.781, 16.928], [2.361, 6.071, 22.731], [8.121, 9.274, 14.074], [4.187, 0.558, 17.486], [1.163, 5.967, 18.948], [5.445, 6.176, 17.228], [2.247, 4.251, 18.893], [-0.175, 6.057, 17.402], [-0.3, 4.326, 21.628], [8.129, 6.434, 18.519], [1.066, 7.824, 23.1], [-0.198, 4.374, 19.476], [2.719, 6.616, 17.859], [7.612, 9.572, 22.732], [6.315, 0.826, 23.11], [8.995, 4.43, 17.715], [5.544, 7.828, 19.52], [3.505, 4.318, 23.15], [-0.302, 7.826, 21.625], [4.947, 7.823, 21.631], [2.322, 7.828, 12.643], [5.16, 0.713, 19.457], [7.691, 4.024, 16.194], [7.565, 1.079, 18.715], [5.626, 9.406, 17.462], [8.871, 6.288, 14.244], [9.226, 7.679, 17.914], [3.537, 4.46, 16.851], [5.291, 4.967, 12.547], [2.725, 3.204, 14.666], [9.185, 0.649, 17.901], [0.088, 9.117, 14.779], [6.291, 5.933, 14.758], [3.919, 3.873, 13.33], [3.765, 7.783, 14.169], [3.144, 9.294, 18.05], [10.024, 1.383, 12.512], [5.442, 8.227, 15.205], [9.246, 8.003, 14.75], [5.642, 0.655, 15.722], [5.093, 2.491, 17.404], [8.381, 7.963, 16.289], [8.506, 9.284, 18.47], [7.761, 1.777, 14.061], [1.41, 9.891, 15.681], [3.793, 6.343, 15.258]]}, "run_times": ["melt and quench of 2 cells with the learned potential PET-MAD, 64 runs (164 atoms): 3,128 to 5,920 s each on 4 vCPUs (AMD EPYC).", "r²SCAN relaxation, 128 runs (164 atoms): 128 to 1,549 s each on 16 vCPUs (AMD EPYC, Intel Xeon).", "HSE06 single point, 4 runs (164 atoms): 584 to 747 s each on 16 vCPUs (Intel Xeon)."]}